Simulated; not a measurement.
{"material": "amorphous SiO₂/largely crystalline HfO₂ with an oxide layer of 75% Ti and 25% Ce", "family": "dipole layers between amorphous silica and largely crystalline hafnia", "design": {"dopant": "Ti", "codopant": "Ce", "share": 25}, "added_cations_1e14_per_cm2": {"Ce": 1.81, "Ti": 5.44}, "method": "Learned potentials made this structure. NEP89 quenched the two films, and PET-MAD relaxed them, and then, with every mass set to 25 u, melted the middle of the stack at 5000 K, held it at 3200 K for 4.5 ps, cooled it to 1400 K in 9 ps and then to 100 K, and relaxed it. r²SCAN at 500 eV (PAW, Γ point, dipole correction) then relaxed it for up to 12 steps, towards 0.12 eV/Å. Atoms tagged 0 stayed where the potentials put them, and those tagged 2 moved as one body. The undoped stacks' and crystalline oxides' values were calculated beforehand in the DFT code, with the same PAW files. A threshold shift is the vacuum step of a blank, which is the same stack with a layer of HfO₂, less this stack's.", "check_against_measurements": "This method missed its check: for six elements, differences between mean shifts were 0.32 V off, where 0.25 was allowed and predicting no change gives 0.44. That supports a large change's direction, and not its size. The other quantities are unchecked. No measured shift was compared for Ce. Measured with Ti alone, in other stacks: about +0.25 V for 1 nm of its oxide (Maeng et al., Applied Physics Letters 96, 082905, 2010).", "limits": "There is no silicon channel, gate metal or fixed charge, and the layer was put at the interface by hand. The potentials have no explicit long-range electrostatics. PET-MAD's energies favour large dipoles more than r²SCAN's do, so it probably exaggerates differences between layers. The slab's free faces can set its gap. The melt's height is fixed by an assumed volume for each oxide, which the added thickness mostly repeats.", "note": "This is one small glass. Its step scatters from glass to glass by 0.6 to 1.2 V, depending on the layer, so only the mean of many is a prediction. A state's shares are as the DFT code divides it among the atoms, and another division would give other shares.", "zero_of_the_shifts": "The blank only adds HfO₂ to HfO₂, which should shift nothing, yet its vacuum step lies 0.26 ± 0.05 V from that of the stack with no layer, for an unknown cause. So the zero of these shifts is unsure by about that much, and those from the blank were mostly more negative than the measured ones.", "threshold_shift_of_all_cells_V": {"mean": -0.278, "standard_error": 0.061, "cells": 122, "mean_from_the_stack_with_no_layer": -0.015}, "r2SCAN": {"vacuum_step_hafnia_less_silica_eV": -1.368, "slab_gap_eV": 0.792, "highest_filled_state_shares": {"O": 0.93, "Si": 0.02, "Hf": 0.04, "Ce": 0.01, "Ti": 0.0}, "lowest_empty_state_shares": {"O": 0.04, "Si": 0.0, "Hf": 0.0, "Ce": 0.96, "Ti": 0.0}, "threshold_shift_V": -0.276, "largest_force_left_eV_per_angstrom": 0.705, "dopants": {"Ce": {"effective_coordination_number": 4.61, "oxygen_bond_angstrom": 2.244, "share_of_its_oxygens_on_Si": 0.45, "share_of_its_oxygens_on_Hf": 0.64}, "Ti": {"effective_coordination_number": 4.53, "oxygen_bond_angstrom": 1.888, "share_of_its_oxygens_on_Si": 0.3, "share_of_its_oxygens_on_Hf": 0.81}}, "Si_O_Si_bridges": 37, "oxygens_on_one_Si": 22, "O_O_bonds": 0}, "structure_from_the_learned_potentials": {"cell_angstrom": [10.5, 10.5, 29.0], "elements": "O Si Si O O Si Si O O Si O O Si O O O O O Si O O O O O O O O O Si O O Si O O O Si Si O O O Si O O O Si O O Si O O Si Si Si O Si O O O O Si O O Si Si Si O Si Si O O O O O O Hf O Hf Hf O O O O Hf Hf O Hf O O O O O O Hf Hf O O Hf Hf O O Hf O O Hf Hf O O O O Hf Hf O O Hf O O Hf O O O O O Hf O O Hf O Hf O Hf O O O O Hf O O O Hf O O O O Hf O Ce O O O Ti Ti O O Ce O Ti Ti O O O O O O O Ti O O Ti", "tags": "011101000001011010001111010101010000000011110111101000111001010111011001112211222121221112221211221122122221111211211122121212111222221211221121111111111111111111111111", "positions_angstrom": [[0.079, 10.281, 7.604], [6.028, 0.19, 12.01], [1.468, 6.765, 14.569], [0.891, 3.705, 9.774], [1.404, 2.57, 7.401], [8.162, 5.787, 10.34], [5.028, 10.358, 6.969], [2.867, 2.865, 5.29], [10.083, 4.404, 7.624], [9.795, 4.608, 6.013], [2.537, 8.238, 8.373], [5.678, 4.303, 11.394], [1.362, 2.436, 5.779], [1.586, 10.482, 13.126], [4.859, 1.952, 9.586], [9.0, 10.304, 5.445], [6.664, 5.873, 9.633], [5.268, 10.115, 8.548], [1.043, 3.939, 8.2], [8.203, 4.44, 5.662], [8.764, 9.056, 8.891], [1.238, 7.915, 13.425], [2.527, 5.673, 13.986], [0.564, 8.837, 9.902], [4.459, 1.349, 6.665], [9.492, 0.23, 12.628], [0.972, 0.906, 5.389], [2.788, 0.06, 9.47], [0.024, 10.211, 5.967], [1.77, 6.908, 18.737], [4.045, 9.175, 6.436], [3.814, 4.968, 14.683], [6.815, 3.069, 7.445], [0.403, 8.743, 5.446], [2.076, 5.134, 7.806], [9.358, 0.05, 8.657], [3.682, 5.298, 8.028], [0.218, 3.483, 5.252], [10.279, 6.094, 5.563], [7.656, 1.917, 5.326], [5.34, 5.747, 10.644], [7.59, 7.172, 14.092], [5.172, 6.949, 11.671], [3.491, 5.1, 16.307], [0.621, 7.326, 6.186], [4.111, 5.439, 9.597], [5.84, 1.759, 12.357], [4.376, 0.41, 9.681], [4.762, 10.274, 11.103], [2.228, 7.192, 5.975], [0.34, 1.009, 13.163], [4.264, 2.882, 6.137], [7.805, 0.562, 6.191], [8.265, 0.832, 7.736], [8.752, 0.89, 11.347], [10.206, 4.904, 12.226], [8.489, 2.46, 11.54], [6.435, 10.212, 6.186], [4.238, 3.925, 7.394], [2.275, 9.006, 12.822], [4.31, 6.599, 7.274], [2.613, 8.691, 11.265], [3.308, 7.849, 6.984], [6.266, 7.876, 16.817], [2.162, 9.068, 9.739], [9.694, 0.84, 9.996], [7.058, 3.302, 5.874], [9.964, 7.974, 9.07], [6.278, 9.569, 13.102], [5.545, 3.432, 5.257], [0.199, 7.421, 7.77], [7.341, 0.211, 10.972], [8.841, 3.548, 16.359], [1.824, 0.306, 19.441], [4.265, 3.712, 22.222], [0.383, 3.715, 23.696], [5.456, 8.994, 19.531], [5.559, 5.715, 19.564], [5.68, 5.467, 21.739], [3.151, 5.462, 21.934], [2.825, 0.211, 23.745], [7.444, 2.23, 18.996], [6.929, 1.961, 23.322], [0.759, 5.361, 19.608], [8.402, 5.462, 21.934], [6.93, 8.961, 23.323], [9.369, 8.949, 18.237], [9.97, 7.124, 20.12], [5.319, 6.846, 17.708], [8.074, 7.21, 23.746], [5.634, 3.715, 23.694], [5.678, 1.965, 21.737], [3.792, 3.496, 17.807], [1.68, 8.96, 23.324], [6.458, 9.274, 17.695], [1.813, 3.607, 19.319], [1.68, 5.461, 23.325], [4.266, 7.212, 22.223], [6.961, 7.449, 19.72], [5.343, 8.194, 15.521], [1.679, 1.961, 23.322], [0.384, 0.215, 23.696], [5.225, 5.627, 14.156], [9.517, 3.712, 22.222], [9.516, 7.214, 22.223], [0.383, 7.216, 23.698], [0.429, 1.966, 21.739], [10.358, 1.577, 14.708], [9.719, 0.361, 20.053], [5.822, 7.643, 13.493], [8.535, 7.009, 18.56], [3.152, 8.961, 21.934], [9.798, 3.63, 20.056], [5.878, 3.495, 13.316], [8.075, 0.211, 23.745], [4.958, 3.564, 19.877], [3.495, 9.403, 15.805], [7.741, 1.064, 16.629], [2.824, 7.209, 23.747], [3.151, 1.964, 21.933], [7.362, 5.119, 18.787], [8.401, 8.963, 21.934], [0.721, 1.913, 19.68], [2.826, 3.711, 23.748], [9.895, 5.416, 18.165], [9.515, 0.213, 22.221], [6.904, 0.007, 19.822], [8.299, 0.202, 18.433], [7.709, 7.19, 16.762], [4.265, 0.213, 22.221], [5.633, 0.216, 23.695], [0.431, 5.466, 21.74], [8.402, 1.963, 21.932], [5.633, 7.215, 23.698], [8.901, 5.773, 13.623], [0.43, 8.965, 21.738], [3.64, 8.68, 17.759], [10.499, 6.171, 14.814], [6.93, 5.461, 23.324], [5.68, 8.965, 21.74], [4.416, 7.327, 20.184], [5.431, 3.366, 16.672], [8.076, 3.711, 23.747], [8.63, 3.705, 18.345], [2.273, 7.45, 15.892], [6.713, 2.972, 9.575], [3.736, 5.33, 18.693], [4.599, 0.515, 15.759], [6.65, 2.123, 14.734], [5.736, 1.687, 19.747], [8.426, 2.474, 15.071], [9.337, 6.73, 9.81], [4.069, 3.458, 14.132], [0.816, 9.009, 19.407], [3.584, 8.91, 13.782], [3.27, 6.812, 17.523], [5.861, 1.599, 16.422], [7.976, 3.981, 13.929], [4.824, 1.591, 18.168], [0.585, 2.274, 12.232], [8.606, 4.266, 9.967], [4.494, 0.192, 20.186], [2.224, 2.569, 16.811], [7.933, 6.107, 11.876], [10.169, 3.545, 11.173], [1.714, 10.379, 16.259], [10.209, 1.678, 17.861], [0.947, 1.455, 16.386]]}, "structure_after_r2SCAN": {"cell_angstrom": [10.5, 10.5, 29.0], "elements": "O Si Si O O Si Si O O Si O O Si O O O O O Si O O O O O O O O O Si O O Si O O O Si Si O O O Si O O O Si O O Si O O Si Si Si O Si O O O O Si O O Si Si Si O Si Si O O O O O O Hf O Hf Hf O O O O Hf Hf O Hf O O O O O O Hf Hf O O Hf Hf O O Hf O O Hf Hf O O O O Hf Hf O O Hf O O Hf O O O O O Hf O O Hf O Hf O Hf O O O O Hf O O O Hf O O O O Hf O Ce O O O Ti Ti O O Ce O Ti Ti O O O O O O O Ti O O Ti", "tags": "011101000001011010001111010101010000000011110111101000111001010111011001112211222121221112221211221122122221111211211122121212111222221211221121111111111111111111111111", "positions_angstrom": [[0.079, 10.281, 7.604], [6.235, 0.165, 11.964], [1.655, 6.58, 14.526], [0.947, 3.739, 9.779], [1.404, 2.57, 7.401], [8.332, 5.517, 10.346], [5.028, 10.358, 6.969], [2.867, 2.865, 5.29], [10.083, 4.404, 7.624], [9.795, 4.608, 6.013], [2.537, 8.238, 8.373], [5.754, 4.198, 11.363], [1.362, 2.436, 5.779], [2.164, 10.258, 12.962], [4.779, 1.915, 9.553], [9.0, 10.304, 5.445], [6.842, 5.517, 9.577], [5.268, 10.115, 8.548], [1.043, 3.939, 8.2], [8.203, 4.44, 5.662], [8.841, 9.042, 9.001], [1.447, 7.77, 13.414], [2.596, 5.447, 13.821], [0.627, 8.675, 9.993], [4.459, 1.349, 6.665], [10.108, -0.243, 12.294], [0.972, 0.906, 5.389], [2.795, -0.047, 9.637], [0.024, 10.211, 5.967], [2.258, 6.266, 18.555], [4.045, 9.175, 6.436], [3.904, 4.743, 14.446], [6.815, 3.069, 7.445], [0.403, 8.743, 5.446], [2.076, 5.134, 7.806], [9.358, 0.05, 8.657], [3.682, 5.298, 8.028], [0.218, 3.483, 5.252], [10.279, 6.094, 5.563], [7.656, 1.917, 5.326], [5.484, 5.625, 10.565], [7.793, 7.225, 13.946], [5.445, 6.916, 11.474], [3.709, 4.737, 16.081], [0.621, 7.326, 6.186], [4.214, 5.376, 9.568], [6.102, 1.786, 12.065], [4.374, 0.348, 9.722], [4.938, 10.244, 11.09], [2.228, 7.192, 5.975], [0.851, 0.691, 12.883], [4.264, 2.882, 6.137], [7.805, 0.562, 6.191], [8.265, 0.832, 7.736], [9.097, 0.651, 11.445], [10.443, 4.601, 12.449], [9.09, 2.07, 12.26], [6.435, 10.212, 6.186], [4.238, 3.925, 7.394], [2.607, 8.692, 12.744], [4.31, 6.599, 7.274], [2.835, 8.34, 11.175], [3.308, 7.849, 6.984], [6.69, 7.266, 16.521], [2.216, 8.924, 9.794], [9.716, 0.955, 9.943], [7.058, 3.302, 5.874], [9.995, 7.886, 9.119], [6.404, 9.53, 13.053], [5.545, 3.432, 5.257], [0.199, 7.421, 7.77], [7.622, 0.136, 11.041], [9.312, 2.928, 15.931], [2.267, -0.328, 19.032], [4.803, 3.049, 21.911], [0.922, 3.052, 23.386], [5.947, 8.339, 19.249], [6.093, 5.03, 19.27], [6.219, 4.804, 21.428], [3.689, 4.799, 21.623], [3.363, -0.452, 23.434], [7.948, 1.622, 18.783], [7.467, 1.298, 23.012], [1.209, 4.685, 19.308], [8.94, 4.8, 21.623], [7.468, 8.298, 23.012], [9.834, 8.275, 17.909], [10.425, 6.45, 19.784], [5.764, 6.253, 17.438], [8.612, 6.548, 23.435], [6.172, 3.052, 23.383], [6.216, 1.302, 21.426], [4.168, 2.912, 17.467], [2.218, 8.297, 23.013], [7.016, 8.587, 17.455], [2.301, 2.954, 18.985], [2.218, 4.798, 23.014], [4.805, 6.549, 21.912], [7.481, 6.747, 19.407], [5.641, 7.745, 15.386], [2.218, 1.298, 23.011], [0.922, -0.448, 23.385], [5.316, 5.429, 13.918], [10.055, 3.049, 21.911], [10.054, 6.551, 21.912], [0.921, 6.554, 23.388], [0.967, 1.303, 21.428], [10.791, 1.252, 14.352], [10.234, -0.322, 19.732], [5.994, 7.578, 13.321], [9.0, 6.321, 18.192], [3.69, 8.298, 21.623], [10.292, 2.992, 19.735], [6.024, 3.407, 13.287], [8.613, -0.452, 23.434], [5.463, 2.943, 19.664], [3.836, 8.954, 15.761], [7.935, 0.429, 16.48], [3.363, 6.546, 23.436], [3.689, 1.301, 21.622], [7.838, 4.437, 18.387], [8.94, 8.3, 21.623], [1.177, 1.27, 19.364], [3.364, 3.048, 23.437], [10.376, 4.742, 17.83], [10.054, -0.45, 21.91], [7.387, -0.621, 19.547], [8.683, -0.467, 18.101], [8.091, 6.48, 16.378], [4.803, -0.45, 21.91], [6.171, -0.447, 23.384], [0.969, 4.804, 21.429], [8.94, 1.3, 21.622], [6.171, 6.552, 23.387], [9.046, 5.778, 13.655], [0.968, 8.302, 21.427], [4.098, 8.165, 17.634], [10.668, 6.087, 14.851], [7.468, 4.798, 23.013], [6.218, 8.302, 21.428], [4.931, 6.662, 19.879], [5.71, 2.9, 16.187], [8.614, 3.048, 23.436], [9.132, 3.008, 17.94], [2.564, 7.123, 15.817], [6.63, 2.896, 9.539], [4.253, 4.686, 18.417], [4.963, 0.044, 15.471], [7.109, 1.786, 14.361], [6.23, 1.093, 19.449], [8.79, 2.396, 14.316], [9.405, 6.539, 9.733], [4.156, 3.238, 13.882], [1.231, 8.374, 19.095], [3.921, 8.446, 13.67], [3.738, 6.254, 17.374], [6.267, 1.114, 16.073], [7.998, 4.05, 13.89], [5.3, 1.144, 17.837], [1.113, 1.957, 11.934], [8.692, 3.902, 10.239], [5.0, -0.432, 19.85], [2.579, 2.113, 16.434], [8.158, 5.926, 11.862], [10.471, 3.332, 11.297], [2.035, 9.934, 16.014], [10.609, 1.128, 17.564], [1.27, 1.022, 16.034]]}, "run_times": ["melt and quench of 2 cells with the learned potential PET-MAD, 64 runs (168 atoms): 2,931 to 5,860 s each on 4 vCPUs (AMD EPYC).", "r²SCAN relaxation, 128 runs (168 atoms): 215 to 11,271 s each on 16 vCPUs (AMD EPYC, Intel Xeon).", "HSE06 single point, 4 runs (168 atoms): 455 to 694 s each on 16 vCPUs (AMD EPYC)."]}